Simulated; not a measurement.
{"formula": "BaCa3F8", "space_group": "Pm-3m", "property": "lattice thermal conductivity", "of": {"temperature_K": 600}, "method": {"name": "the phonons' Boltzmann equation with three-phonon, four-phonon and isotope scattering, and wave-like tunnelling between branches, on forces from r²SCAN", "program": "The DFT code, phono3py 4.13 and FourPhonon 1.3, with our own scripts for the force constants", "known_error": "In our tests near 300 K, some in PBEsol, crystals that were too anharmonic for this method or had imaginary modes came out at 0.3 to 4 times the measured value."}, "notes": ["Ba and Ca are ordered here on sites with like surroundings, over which a real sample may mix them at random. The conductivity is the ordered model's. Scattering by disorder is left out, so the disordered alloy's may be several times lower, above all where it mixes unlike masses.", "Wavevectors q are in the reciprocal axes of the conventional cell.", "The remaining notes are on the crystal's structure and ground state.", "The gap of a halide in r²SCAN is typically 25 to 35% too narrow, by our tests."], "caution": "Some of these results are doubtful; see the notes after them.", "structure": {"cell": {"a": 5.643}, "sites": [["Ba", "1a", 0, 0, 0], ["Ca", "3c", 0, 0.5, 0.5], ["F", "8g", 0.2632, 0.2632, 0.2632]], "relaxed_in": "r²SCAN", "starting_structure": "a calculated one from the Alexandria database"}, "values": {"conductivity_W_per_m_K": null}, "ground_state": {"method": "r²SCAN", "program": "dft", "energy_above_hull_meV_per_atom": 57, "magnetic_order": "none"}, "notes_on_the_results": {"notes": ["The conductivity isn't settled, since at 600 K the calculated widths of its phonons are on average 16.1% of their frequencies, counting none as over 100%, and we trust this perturbation theory only up to 8%. The fitted force constants give no imaginary phonon.", "The solution itself came to 1.42 W/(m K), as a mean over directions. That and the figures below may be far off, and count as no values. In our tests, crystals that were too anharmonic mostly came out at 0.4 to 0.9 times their measured conductivities, but CuI at 4 times. The force constants were fitted to the forces in 48 randomly displaced supercells, with Born charges found by perturbation theory with r²SCAN.", "The heat capacity is 2.69 MJ/(m³ K). In displacements as large as classical thermal motion's, the cubic forces are 28% of the harmonic ones. The strongest bonds set that figure, which says little of a loosely held atom. Over all the modes, most of which carry little heat, the phonons' widths are on average 16.1% of their frequencies. Four-phonon collisions make 19% of the scattering of those that carry the heat.", "Half of the heat is carried by phonons below 61 cm⁻¹, and nine tenths below 204, in a spectrum that reaches 432. Half is carried by free paths of over 5.3 nm, in modes that hold 0.87% of the heat capacity. Half is carried by phonons that are faster than 2.7 km/s, and half by those that live longer than 1.6 ps. These medians follow whichever modes still carry the heat, so more scattering can raise them.", "By frequency, in steps of 50 cm⁻¹ from zero, the shares of the heat are 38, 36, 8, 8, 5 and 3%, with 3% above 300. By branch, counted from the lowest at each wavevector, the first 6 carry 16, 31, 27, 1, 1 and 1%, and the other 30 together 21%.", "These are the 8 modes with the largest shares of the heat on this mesh of 729 wavevectors, each with its number of equivalent wavevectors, its frequency, speed and lifetime, and their joint share: branch 3 at q = (1/9, 0, 0), ×6, 40 cm⁻¹, 6.0 km/s, 7.6 ps, 10.9%; branch 2 at q = (1/9, 1/9, 0), ×12, 32 cm⁻¹, 3.3 km/s, 11 ps, 8.2%; branch 3 at q = (1/9, 1/9, 0), ×12, 52 cm⁻¹, 5.3 km/s, 2.6 ps, 5.2%; branch 2 at q = (2/9, 1/9, 0), ×24, 46 cm⁻¹, 3.2 km/s, 2.9 ps, 3.2%; branch 3 at q = (2/9, 1/9, 0), ×24, 81 cm⁻¹, 4.7 km/s, 1.1 ps, 2.8%; branch 1 at q = (1/9, 0, 0), ×6, 18 cm⁻¹, 2.7 km/s, 8.7 ps, 2.6%; branch 2 at q = (1/9, 0, 0), ×6, 18 cm⁻¹, 2.7 km/s, 8.7 ps, 2.6%; branch 2 at q = (2/9, 1/9, 1/9), ×24, 51 cm⁻¹, 2.9 km/s, 2.5 ps, 2.3%. The modes nearest Γ also stand for the longer waves that the mesh misses, so their shares, and those of the lowest frequencies, depend on the mesh. The four-phonon rates are sampled at random, so the lifetime and share of a mode that is scattered mostly that way can be far off.", "It would be 16% higher without four-phonon scattering, the same with one isotope of each element, and the same by relaxation times, which treat every collision as resisting the flow. Tunnelling between modes gives 40% of it, or 0.56 W/(m K), which is left out of the shares of the heat above. Our own correction for the longest sound waves, which phono3py's mesh samples poorly, gives 8% of the conductivity. In grains of 100 nm, whose walls scatter every phonon, it is 1.32 W/(m K), or 93% as much. That includes 0.56 W/(m K) of tunnelling, which was calculated again with the walls' scattering added to the modes' widths. Of the heat in those grains, tunnelling aside, half is carried below 65 cm⁻¹ and nine tenths below 219, and the lowest three branches carry 71%. Tunnelling isn't calculated again for the mean values without four-phonon scattering and with one isotope of each element, but is held at 0.56 W/(m K).", "By the fitted force constants, the lowest optical mode at Γ is 81 cm⁻¹, with 100% of its kinetic energy on F; and the lowest mode of the waves that double the cell, at X, is 67 cm⁻¹, moving the atoms mostly across the wavevector, with 58% of its kinetic energy on Ba, 30% on F and 11% on Ca. A mode can be low because its atoms are heavy, so these shares needn't show which atom is held most loosely.", "At 600 K its phonons are strongly damped. Heat then also shifts their frequencies, which is left out, and can change the value by a third or more.", "A separate calculation of its harmonic spectrum, by frozen waves, found no imaginary mode at its own wavevectors."]}, "run_times": {"this_property": ["Drawing of randomly displaced supercells: 1 s on 4 vCPUs (AMD EPYC).", "r²SCAN single point, 26 runs: from 13 s (36 atoms, 6 k-points) to 23 s (60 atoms, 4 k-points) on 4 vCPUs (AMD EPYC), summing to 7.9 min.", "r²SCAN single point, 26 runs: from 7 s (60 atoms, 6 k-points) to 13 s (60 atoms, 9 k-points) on 16 vCPUs (AMD EPYC), summing to 4.1 min.", "r²SCAN DFPT permittivity and Born charges with their ground state (12 atoms, 54 k-points, further k-points of its own for the field's response): 12 s on 4 vCPUs (AMD EPYC).", "phono3py and FourPhonon, phonon Boltzmann transport with three-phonon scattering and randomly sampled four-phonon processes, after a fit of force constants to given forces (12 atoms, 729 three-phonon q-points): 69 s on 16 vCPUs (AMD EPYC).", "Together these used 1.9 vCPU-hours."]}}